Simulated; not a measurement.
{"formula": "YSF", "space_group": "P4/nmm", "property": "point defect", "of": {"defect": "interstitial Y"}, "method": {"name": "HSE06 supercell at one k-point, with the atoms held where r²SCAN left them after a search in PBEsol, and corrected for its size", "program": "VASP 6.6.1, with our DFT code for the band gap and the permittivities, and pydefect 0.10.1 for the correction", "known_error": "This sort of defect wasn't checked systematically, but donors' levels deeper than 0.1 eV were 0.3 eV from measured ones on average, and anion vacancies' 0.5 eV."}, "notes": ["Charges from +3 to +1 were calculated, in a supercell of 48 atoms whose images lie 10.2 Å apart. There, at one mean-value k-point, away from Γ, VASP relaxed six defect structures with PBEsol, and then, with r²SCAN, the best at each charge that the defect held. A relaxation stops, often at its first step in the second functional, once it is predicted to gain under 4 meV more in the first or 8 meV in the second, and that gain is counted. One that runs out of steps may have up to 50 meV left. The size correction (after Kumagai and Oba) uses a static permittivity of 14.4 to 16.1 by axis.", "Only its likeliest places were calculated, so a lower one may have been missed. Only the nearest neighbours are listed, so longer bonds may be left out.", "A shallow level's depth isn't the hybrid's own, since the model takes its mass and permittivity from the study in r²SCAN.", "The remaining notes are on the crystal's structure and ground state.", "The gap in r²SCAN is typically 20 to 30% too narrow, by our tests."], "caution": "Some of these results are doubtful; see the notes after them.", "values": {"host_band_gap_eV": 2.28, "stable_charges": [3, 2, 1, 0], "further_charges_may_be_stable": true, "transition_levels": [{"charges": "+3/+2", "above_valence_band_eV": 2.07, "below_conduction_band_eV": 0.21, "kind": "shallow donor"}, {"charges": "+2/+1", "above_valence_band_eV": 2.19, "below_conduction_band_eV": 0.09, "kind": "shallow donor"}, {"charges": "+1/0", "above_valence_band_eV": 2.26, "below_conduction_band_eV": 0.02, "kind": "shallow donor"}]}, "structure": {"origin_choice": 2, "cell": {"a": 3.777, "c": 6.822}, "sites": [["Y", "2c", 0.25, 0.25, 0.227], ["S", "2c", 0.25, 0.25, 0.6457], ["F", "2a", 0.75, 0.25, 0]], "relaxed_in": "r²SCAN", "starting_structure": "a calculated one from the Materials Project"}, "ground_state": {"method": "r²SCAN", "program": "our DFT code", "energy_above_hull_meV_per_atom": 0, "magnetic_order": "none"}, "notes_on_the_results": {"notes": ["VASP then ran HSE06 on two of the defect's structures and on the perfect cell, with the atoms held. Those are the states that were stable in r²SCAN or might become so, and the hybrid hasn't tested any other charge. The valence-band top is the perfect cell's highest level, moved by r²SCAN's step from its k-point to the true top, and the gap of 2.3 eV is HSE06's by our DFT code.", "As the Fermi level rises through the gap, the defect's charge goes from +3 to +2, then +1, then 0. (+3/+2) is shallow: no deeper state of its electron was found, and a hydrogen-like model with a calculated band mass of 0.41 free-electron masses binds it by roughly 0.21 eV. (+2/+1) is shallow: no deeper state of its electron was found, and a hydrogen-like model with a calculated band mass of 0.41 free-electron masses binds it by roughly 0.092 eV. (+1/0) is shallow: no supercell had that charge, and a hydrogen-like model with a calculated band mass of 0.41 free-electron masses binds it by roughly 0.023 eV. No negative state was found to be stable in the gap.", "Counting from the valence-band top, the study from r²SCAN's energies, in the same gap, has (+3/+2) shallow, about 0.21 eV from the conduction-band bottom by a hydrogen-like model; (+2/+1) shallow, about 0.092 eV from the conduction-band bottom by a hydrogen-like model; (+1/0) shallow, about 0.023 eV from the conduction-band bottom by a hydrogen-like model.", "At a charge of +3, it has 5 S at 2.34 to 2.63 Å and 1 Y at 2.70 Å, and one Y atom has moved 1.2 Å away from it.", "In HSE06 some of the charge is in a band at a charge of +2, so that state is left out.", "At a charge of +3, HSE06 leaves a force of 0.7 eV/Å, net of any in the perfect cell, on an atom, so that state might gain up to some tenths of an eV by relaxing.", "No run was made at a charge of 0, so a deeper state there isn't ruled out. No run was made at a negative charge, since the search stops where PBEsol shows no level of the defect's own for more electrons, so such a state isn't ruled out.", "These further numbers aren't settled. A state at a charge of +2 isn't counted, since some of the charge is in a band. If it is counted, then by HSE06's own states, at +3 and +2, (+3/+2) lies 0.19 eV inside the conduction band. The energy of so spread an electron depends on the cell. At its one k-point, the perfect crystal's lowest empty level lies 0.91 eV above the conduction-band bottom, and the electron gains up to 0.17 eV by exchange with itself.", "The remaining notes are on the crystal's structure and ground state.", "Only estimates put some other structures of this formula higher, so one may still be lower. They rest partly on a stored DFT result in our DFT code's r²SCAN, and partly on a structure that a learned potential relaxed, and DFT didn't."]}, "run_times": {"this_property": ["Our DFT code, r²SCAN single point (6 atoms, 100 k-points): 4 s on 4 vCPUs (AMD EPYC).", "Our DFT code, HSE06 single point (6 atoms, 108 k-points): 10 s on 16 vCPUs (AMD EPYC).", "Our DFT code, r²SCAN single point with band energies (6 atoms, 216 k-points, bands at 4 k-points): 6 s on 4 vCPUs (AMD EPYC).", "Our DFT code, r²SCAN DFPT Γ-point phonons, permittivity and Born charges with their ground state (6 atoms, 150 k-points, further k-points of its own for the field's response): 30 s on 4 vCPUs (AMD EPYC).", "pydefect, finite-size charge corrections, 11 runs: 2 to 3 s each on 4 vCPUs, summing to 27 s.", "Its runs, timed or not, include those on the perfect crystal, and the semilocal search for the defect's structures."]}}